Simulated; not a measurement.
{"formula": "C4HN7O3", "space_group": "P2_1/c", "property": "orbital make-up of the electronic states", "method": {"name": "r²SCAN+rVV10, with Löwdin's projections of the states", "program": "our DFT code", "known_error": "In our tests on 61 crystals, our DFT code and VASP agreed within 0.05 eV on a centre and 1 point on a share nine times in ten, but another choice of orbitals often changes a share by 10 to 60% of itself, and typically moves a centre by 0.1 eV, or by 0.3 for an early metal's d and 0.7 for a metal's p."}, "notes": ["Our DFT code projects the states on free atoms' orbitals, made orthogonal by Löwdin's method, and our own script averages over energy, so counts and shares are approximate.", "A shell's centre is the mean energy of the middle 80% of its filled states, over all its element's atoms, and its marks are the means around their 10% and 90% points. Its count includes its share of the bonds, so a formally empty shell has one too.", "What a shell has below the lowest energy that is counted, as in the 2s bands of N, O and F, is left out, so its count can be short.", "Energies are from the valence-band top, and states are counted down to −12 eV. A shell may have gaps between its marks, so its centre is a mean and needn't be a level. Weight in a distant band can pull a mark far out, and the centre too.", "The shares of the highest filled and the lowest empty state are means over any states that are degenerate with them. Those within 0.3 eV can differ, since a flatter band nearby can outweigh that state.", "The rest of the states lies in shells that aren't named, such as most elements' outer s, or in no orbital, as between the atoms.", "The remaining notes are on the crystal's structure and ground state.", "In a crystal of molecules, the gap in r²SCAN+rVV10 was typically 35 to 45% narrower than by G₀W₀ in our tests."], "values": {"filled_shells": {"C 2p": {"electrons_per_atom": 2.0, "centre_eV": -5.48, "lower_mark_eV": -9.5, "upper_mark_eV": -1.7}, "H 1s": {"electrons_per_atom": 0.3, "centre_eV": -7.94, "lower_mark_eV": -9.8, "upper_mark_eV": -6.0}, "O 2p": {"electrons_per_atom": 4.1, "centre_eV": -4.9, "lower_mark_eV": -8.8, "upper_mark_eV": -1.2}, "N 2p": {"electrons_per_atom": 2.9, "centre_eV": -4.86, "lower_mark_eV": -8.5, "upper_mark_eV": -1.0}}, "shares_within_0.3_eV_of_the_valence_band_top_percent": {"N 2p": 58, "O 2p": 29, "C 2p": 11, "the rest": 2}, "shares_within_0.3_eV_of_the_conduction_band_bottom_percent": {"N 2p": 50, "O 2p": 29, "C 2p": 19, "the rest": 3}, "shares_of_the_highest_filled_state_percent": {"N 2p": 60, "O 2p": 27, "C 2p": 12, "the rest": 2}, "shares_of_the_lowest_empty_state_percent": {"N 2p": 51, "O 2p": 32, "C 2p": 14, "the rest": 3}}, "structure": {"cell": {"a": 9.317, "b": 5.114, "c": 16.925, "beta": 117}, "sites": [["C", "4e", 0.077, 0.0808, 0.1465], ["C", "4e", 0.0806, 0.586, 0.3563], ["C", "4e", 0.2105, 0.0867, 0.9051], ["C", "4e", 0.2255, 0.1995, 0.4597], ["H", "4e", 0.2509, 0.7489, 0.5708], ["O", "4e", 0.2485, 0.5975, 0.6063], ["O", "4e", 0.2779, 0.712, 0.3321], ["O", "4e", 0.469, 0.0923, 0.9128], ["N", "4e", 0.0982, 0.8975, 0.1005], ["N", "4e", 0.1226, 0.7593, 0.314], ["N", "4e", 0.1821, 0.272, 0.1999], ["N", "4e", 0.2421, 0.0197, 0.5042], ["N", "4e", 0.3113, 0.1843, 0.6977], ["N", "4e", 0.3344, 0.0137, 0.8902], ["N", "4e", 0.4307, 0.1095, 0.7055]], "relaxed_in": "r²SCAN+rVV10", "starting_structure": "a measured one from the Crystallography Open Database"}, "ground_state": {"method": "r²SCAN+rVV10", "program": "our DFT code", "energy_above_hull_meV_per_atom": 774, "magnetic_order": "none"}, "notes_on_the_results": {"notes": ["The remaining notes are on the crystal's structure and ground state.", "Its volume ends 7% smaller than in the measured structure from which it began. The calculation leaves out thermal and zero-point expansion."]}, "run_times": {"this_property": ["Our DFT code, r²SCAN+rVV10 single point with density of states (60 atoms, 45 k-points, 264-point k-mesh for the density of states): 3.2 min on 16 vCPUs (Intel Xeon)."]}}